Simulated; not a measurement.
{"formula": "MgCoNi", "space_group": "Imma", "property": "electric field gradients and quadrupole couplings", "method": {"name": "r²SCAN", "program": "our DFT code", "known_error": "In our tests on 74 crystals, none a known magnet or with a U, 83 quadrupole couplings lay typically 10% from the measured ones, but small ones can be far off, and in four salts with nearly degenerate d orbitals Fe's Mössbauer splittings were mostly 1.6 to 3 times too large."}, "notes": ["The gradients are for atoms at rest. Vzz is the tensor's principal value of largest size. A coupling is the size of eQVzz/h, for the isotope's tabulated quadrupole moment Q (Stone, IAEA, INDC(NDS)-0833, 2021).", "The gradient at Ni is less sure than the known error says. In our repeats of gradients over 0.3 × 10²¹ V/m² that passed our other checks, our DFT code's and VASP's sizes differed by over a quarter at 17 of 48 sites of Ni and 12 of 44 of Ir, against 4% of all others.", "The gradients are those of the magnetic state, whose order, uneven filling of the orbitals or slight distortion can give a site a gradient or an asymmetry that the structure's symmetry forbids. Where it makes a site's atoms differ, the largest is given. An NQR line leaves out the hyperfine field of that order, which would split it.", "The remaining notes are on the crystal's structure and ground state.", "r²SCAN puts the magnetic metals Cr, Fe and Co too low in energy beside many of their compounds, so one that has been made can seem unstable, most of all where that element is among its competing phases.", "r²SCAN can give a metal moments that are too large, or that the real one lacks, and can choose the wrong order."], "caution": "Some of these results are doubtful; see the notes after them.", "structure": {"cell": {"a": 4.65, "b": 4.962, "c": 6.856}, "sites": [["Mg", "4e", 0, 0.25, 0.6242], ["Co", "4c", 0.25, 0.25, 0.25], ["Ni", "4a", 0, 0, 0]], "relaxed_in": "r²SCAN", "starting_structure": "a calculated one from the Alexandria database"}, "values": {"sites": {"Mg": {"Vzz_1e21_V_per_m2": 0.12, "asymmetry": 0.48, "isotope": "25Mg", "quadrupole_coupling_size_MHz": 0.584, "highest_NQR_line_MHz": 0.168}, "Co": {"Vzz_1e21_V_per_m2": -5.03, "asymmetry": 0.38, "Vzz_axis": "at 17° to its shortest bond (to Co)", "isotope": "59Co", "quadrupole_coupling_size_MHz": 51.1, "highest_NQR_line_MHz": 10.8}, "Ni": {"Vzz_1e21_V_per_m2": 3.79, "asymmetry": 0.59, "isotope": "61Ni", "quadrupole_coupling_size_MHz": 14.9, "highest_NQR_line_MHz": 7.84}}}, "ground_state": {"method": "r²SCAN", "program": "our DFT code", "energy_above_hull_meV_per_atom": 31, "magnetic_order": "ferromagnetic"}, "notes_on_the_results": {"notes": ["By Löwdin's projections, Co's d orbitals hold 7.83 electrons, and dxy + dx²−y² − (dxz + dyz)/2 − dz² is 0.00, with z along the axis of Vzz. These counts move charge from anions to cations, so they compare only between sites with like neighbours, and to about 0.03 electron. A positive imbalance makes Vzz more positive, but uneven p orbitals, which aren't counted, often outweigh it.", "At Mg and Ni, a coarser mesh of k-points may change the gradient by up to a quarter, or by 0.04 × 10²¹ V/m² where it is small."]}, "run_times": {"this_property": ["Our DFT code, r²SCAN single point with electric field gradients, 2 runs (6 atoms, spin-polarised): 41 s (2,400 k-points) and 99 s (5,184 k-points) on 16 vCPUs.", "Our DFT code, r²SCAN single point (6 atoms, 1,152 k-points, spin-polarised): 83 s on 4 vCPUs (AMD EPYC).", "Together these used 43 vCPU-minutes."]}}